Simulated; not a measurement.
{"material": "amorphous SiO₂/largely crystalline HfO₂ with an oxide layer of 75% Sn and 25% C", "family": "dipole layers between amorphous silica and largely crystalline hafnia", "design": {"dopant": "C", "codopant": "Sn", "share": 75}, "added_cations_1e14_per_cm2": {"C": 1.81, "Sn": 5.44}, "method": "Learned potentials made this structure. NEP89 quenched the two films, and PET-MAD relaxed them, and then, with every mass set to 25 u, melted the middle of the stack at 5000 K, held it at 3200 K for 4.5 ps, cooled it to 1400 K in 9 ps and then to 100 K, and relaxed it. r²SCAN at 500 eV (PAW, Γ point, dipole correction) then relaxed it for up to 12 steps, towards 0.12 eV/Å. Atoms tagged 0 stayed where the potentials put them, and those tagged 2 moved as one body. The undoped stacks' and crystalline oxides' values were calculated beforehand in the DFT code, with the same PAW files. A threshold shift is the vacuum step of a blank, which is the same stack with a layer of HfO₂, less this stack's. In trials with C alone, no chain of bonds joined the silica to the hafnia in 12 of 16 cells. The shift of such a cell is that of two separate faces with the oxide between them, and not of a bonded gate stack. About half of the carbon was free CO₂.", "check_against_measurements": "This method missed its check: for six elements, differences between mean shifts were 0.32 V off, where 0.25 was allowed and predicting no change gives 0.44. That supports a large change's direction, and not its size. The other quantities are unchecked. No measured shift was compared for C. No measured shift was compared for Sn.", "limits": "There is no silicon channel, gate metal or fixed charge, and the layer was put at the interface by hand. The potentials have no explicit long-range electrostatics. PET-MAD's energies favour large dipoles more than r²SCAN's do, so it probably exaggerates differences between layers. The slab's free faces can set its gap. The melt's height is fixed by an assumed volume for each oxide, which the added thickness mostly repeats.", "note": "This is one small glass. Its step scatters from glass to glass by 0.6 to 1.2 V, depending on the layer, so only the mean of many is a prediction. A state's shares are as the DFT code divides it among the atoms, and another division would give other shares.", "zero_of_the_shifts": "The blank only adds HfO₂ to HfO₂, which should shift nothing, yet its vacuum step lies 0.26 ± 0.05 V from that of the stack with no layer, for an unknown cause. So the zero of these shifts is unsure by about that much, and those from the blank were mostly more negative than the measured ones. This layer's mean shift is negative from the blank and positive from the stack with no layer, so the calculation doesn't show which way it moves a threshold.", "threshold_shift_of_all_cells_V": {"mean": -0.036, "standard_error": 0.083, "cells": 109, "mean_from_the_stack_with_no_layer": 0.243}, "r2SCAN": {"vacuum_step_hafnia_less_silica_eV": -2.112, "slab_gap_eV": 2.989, "highest_filled_state_shares": {"O": 0.94, "Si": 0.0, "Hf": 0.06, "Sn": 0.0, "C": 0.0}, "lowest_empty_state_shares": {"O": 0.54, "Si": 0.01, "Hf": 0.06, "Sn": 0.37, "C": 0.01}, "threshold_shift_V": 0.542, "largest_force_left_eV_per_angstrom": 1.488, "dopants": {"C": {"effective_coordination_number": 2.46, "oxygen_bond_angstrom": 1.224, "share_of_its_oxygens_on_Si": 0.0, "share_of_its_oxygens_on_Hf": 0.6}, "Sn": {"effective_coordination_number": 4.88, "oxygen_bond_angstrom": 2.023, "share_of_its_oxygens_on_Si": 0.32, "share_of_its_oxygens_on_Hf": 0.68}}, "Si_O_Si_bridges": 44, "oxygens_on_one_Si": 8, "O_O_bonds": 0}, "structure_from_the_learned_potentials": {"cell_angstrom": [10.5, 10.5, 30.0], "elements": "O Si Si O O Si Si O O Si O O O O O O Si Si O O O O O Si O O O O O Si O O Si Si Si O O O O O Si O Si O O Si O Si O O O O O O Si Si Si O Si O Si O O O O O Si Si Si O O O O O O O Hf O O Hf Hf O Hf O Hf O O Hf O O O Hf O O Hf O Hf O O Hf O O O O Hf O O O Hf Hf O O O Hf O Hf O Hf O O O Hf O Hf O Hf O O O Hf O O Hf O O Hf O Hf O O O Hf O O O O Sn Sn O O Sn O O O O O Sn Sn C Sn O O O O O O C O", "tags": "011101101001001000001100111100000101100011010011010001100011010011011000122121121211212112122221111211222212211222212111211221121211122122112122111111111111111111111111", "positions_angstrom": [[3.617, 1.126, 7.606], [10.267, 2.571, 11.203], [7.858, 1.07, 12.084], [7.883, 0.77, 10.459], [2.63, 7.328, 5.78], [8.652, 5.67, 12.628], [2.494, 1.546, 11.684], [6.095, 4.151, 6.017], [7.713, 6.408, 13.702], [1.507, 3.139, 6.402], [9.418, 0.23, 6.234], [1.845, 8.457, 10.075], [2.141, 4.634, 6.164], [0.182, 6.115, 6.226], [6.141, 3.18, 10.437], [10.441, 2.784, 6.07], [6.279, 2.517, 6.207], [1.749, 6.162, 6.556], [7.219, 9.412, 7.085], [8.988, 1.961, 8.156], [2.257, 10.419, 11.965], [9.208, 1.974, 12.295], [2.459, 2.173, 5.506], [8.832, 9.543, 7.186], [7.865, 4.258, 12.345], [4.097, 8.668, 11.183], [8.353, 9.187, 15.215], [6.192, 0.251, 15.216], [9.32, 8.074, 6.79], [2.61, 7.685, 8.875], [4.846, 8.746, 6.547], [6.202, 2.205, 7.806], [6.778, 5.261, 7.007], [7.037, 9.62, 14.347], [9.443, 6.507, 7.162], [10.416, 1.367, 10.123], [6.62, 1.993, 12.579], [1.699, 2.822, 7.997], [9.465, 6.393, 8.793], [7.808, 2.2, 5.755], [1.18, 6.192, 12.336], [5.756, 6.757, 11.346], [3.26, 8.761, 6.323], [0.81, 6.092, 10.746], [5.09, 1.649, 5.49], [9.194, 1.832, 6.532], [2.94, 1.65, 10.123], [2.485, 8.856, 11.503], [9.324, 9.931, 8.685], [8.709, 6.3, 11.134], [3.969, 6.852, 9.189], [2.619, 8.9, 7.801], [6.53, 4.688, 8.507], [1.208, 2.531, 11.921], [6.468, 3.496, 11.999], [3.077, 2.262, 8.634], [6.088, 8.315, 7.453], [6.265, 6.781, 6.962], [9.853, 5.644, 10.187], [9.879, 3.983, 10.433], [3.602, 1.123, 5.976], [5.32, 4.378, 12.744], [8.343, 5.433, 6.663], [1.749, 6.509, 8.163], [7.673, 10.223, 12.954], [10.246, 5.745, 13.084], [5.746, 3.326, 8.884], [9.095, 0.867, 9.362], [5.014, 7.654, 10.237], [5.972, 8.356, 9.085], [3.092, 10.142, 5.473], [4.138, 3.494, 8.734], [0.099, 6.708, 15.658], [0.315, 7.915, 22.504], [0.364, 9.666, 24.458], [6.337, 10.226, 17.908], [1.73, 9.665, 22.984], [1.539, 6.12, 20.843], [1.276, 7.696, 18.815], [6.979, 2.658, 23.002], [8.163, 6.318, 19.162], [5.568, 0.913, 22.514], [5.354, 1.049, 20.388], [4.463, 1.598, 18.529], [9.57, 4.409, 24.094], [2.279, 4.252, 15.644], [8.423, 9.662, 24.524], [5.581, 4.391, 20.401], [9.844, 5.253, 18.188], [8.09, 4.408, 22.715], [6.642, 2.647, 20.852], [6.979, 6.159, 23.002], [3.166, 9.663, 24.518], [8.424, 6.162, 24.524], [1.73, 2.664, 22.981], [4.127, 9.947, 20.535], [5.07, 8.193, 20.529], [4.342, 5.718, 14.512], [1.796, 7.753, 12.541], [6.982, 9.66, 22.997], [8.532, 7.916, 17.706], [1.129, 9.612, 20.722], [5.609, 2.658, 24.474], [5.563, 4.408, 22.516], [1.729, 6.165, 22.983], [2.845, 7.915, 22.7], [9.385, 0.152, 19.139], [8.093, 7.91, 22.71], [9.569, 7.911, 24.094], [0.185, 1.048, 20.297], [6.881, 5.946, 20.813], [5.564, 7.904, 22.515], [8.423, 2.658, 24.527], [9.571, 0.911, 24.092], [5.61, 6.156, 24.474], [2.84, 6.202, 19.23], [0.313, 4.413, 22.502], [2.154, 9.557, 18.282], [8.792, 8.122, 20.147], [4.313, 6.238, 20.596], [0.366, 2.664, 24.459], [2.91, 2.735, 19.226], [4.142, 2.763, 20.76], [4.312, 4.412, 24.096], [5.608, 9.66, 24.465], [0.125, 4.316, 20.225], [1.541, 2.715, 20.825], [2.847, 0.912, 22.698], [1.726, 1.017, 18.852], [4.312, 7.911, 24.096], [9.497, 5.919, 20.6], [4.489, 2.985, 15.691], [0.197, 7.766, 20.484], [2.843, 4.417, 22.7], [0.365, 6.162, 24.46], [5.204, 1.313, 16.568], [0.318, 0.918, 22.502], [4.313, 0.911, 24.094], [9.579, 2.712, 20.138], [6.696, 9.838, 20.757], [8.096, 0.91, 22.707], [4.301, 5.104, 16.451], [3.166, 2.663, 24.51], [3.166, 6.165, 24.515], [7.043, 4.427, 18.735], [2.71, 6.197, 17.19], [0.912, 5.317, 16.785], [9.785, 8.367, 16.24], [2.764, 0.683, 15.009], [5.937, 8.439, 14.081], [3.482, 3.93, 13.755], [2.321, 5.139, 12.707], [3.518, 2.193, 12.769], [5.302, 6.842, 16.626], [6.387, 7.832, 19.015], [3.811, 9.984, 17.046], [5.206, 8.574, 17.384], [7.854, 9.471, 19.024], [6.737, 3.82, 17.577], [5.776, 6.571, 13.338], [1.646, 4.342, 18.752], [0.8, 9.476, 16.873], [4.213, 4.473, 18.659], [0.51, 0.653, 14.484], [6.427, 4.565, 16.621], [6.718, 2.551, 17.522], [1.633, 0.654, 14.752], [3.745, 8.08, 18.84]]}, "structure_after_r2SCAN": {"cell_angstrom": [10.5, 10.5, 30.0], "elements": "O Si Si O O Si Si O O Si O O O O O O Si Si O O O O O Si O O O O O Si O O Si Si Si O O O O O Si O Si O O Si O Si O O O O O O Si Si Si O Si O Si O O O O O Si Si Si O O O O O O O Hf O O Hf Hf O Hf O Hf O O Hf O O O Hf O O Hf O Hf O O Hf O O O O Hf O O O Hf Hf O O O Hf O Hf O Hf O O O Hf O Hf O Hf O O O Hf O O Hf O O Hf O Hf O O O Hf O O O O Sn Sn O O Sn O O O O O Sn Sn C Sn O O O O O O C O", "tags": "011101101001001000001100111100000101100011010011010001100011010011011000122121121211212112122221111211222212211222212111211221121211122122112122111111111111111111111111", "positions_angstrom": [[3.617, 1.126, 7.606], [10.398, 2.593, 11.136], [7.97, 1.204, 12.03], [7.94, 0.865, 10.435], [2.63, 7.328, 5.78], [8.79, 5.635, 12.598], [2.594, 1.503, 11.706], [6.095, 4.151, 6.017], [7.848, 6.382, 13.659], [1.507, 3.139, 6.402], [9.418, 0.23, 6.234], [1.906, 8.462, 10.103], [2.141, 4.634, 6.164], [0.182, 6.115, 6.226], [6.162, 3.143, 10.422], [10.441, 2.784, 6.07], [6.279, 2.517, 6.207], [1.749, 6.162, 6.556], [7.219, 9.412, 7.085], [8.988, 1.961, 8.156], [2.366, 10.373, 11.98], [9.323, 2.076, 12.249], [2.459, 2.173, 5.506], [8.832, 9.543, 7.186], [7.936, 4.29, 12.227], [4.167, 8.527, 11.268], [8.815, 8.998, 14.704], [6.636, -0.101, 15.463], [9.32, 8.074, 6.79], [2.61, 7.685, 8.875], [4.846, 8.746, 6.547], [6.202, 2.205, 7.806], [6.778, 5.261, 7.007], [7.394, 9.537, 14.176], [9.443, 6.507, 7.162], [10.491, 1.361, 10.082], [6.724, 2.067, 12.601], [1.699, 2.822, 7.997], [9.465, 6.393, 8.793], [7.808, 2.2, 5.755], [1.292, 6.128, 12.333], [5.937, 6.682, 11.15], [3.26, 8.761, 6.323], [0.94, 6.055, 10.735], [5.09, 1.649, 5.49], [9.194, 1.832, 6.532], [2.988, 1.626, 10.125], [2.558, 8.803, 11.54], [9.324, 9.931, 8.685], [8.891, 6.347, 11.153], [3.969, 6.852, 9.189], [2.619, 8.9, 7.801], [6.53, 4.688, 8.507], [1.301, 2.491, 11.911], [6.528, 3.537, 11.946], [3.077, 2.262, 8.634], [6.088, 8.315, 7.453], [6.265, 6.781, 6.962], [9.972, 5.658, 10.156], [10.005, 3.995, 10.367], [3.602, 1.123, 5.976], [5.391, 4.421, 12.664], [8.343, 5.433, 6.663], [1.749, 6.509, 8.163], [7.876, 10.374, 12.891], [10.371, 5.606, 13.076], [5.746, 3.326, 8.884], [9.146, 0.88, 9.342], [5.045, 7.613, 10.195], [5.972, 8.356, 9.085], [3.092, 10.142, 5.473], [4.138, 3.494, 8.734], [0.562, 7.042, 15.293], [0.79, 8.593, 22.099], [0.839, 10.344, 24.054], [6.669, 11.086, 17.978], [2.205, 10.342, 22.579], [1.999, 6.834, 20.433], [1.711, 8.442, 18.415], [7.454, 3.336, 22.597], [8.619, 6.965, 18.796], [6.042, 1.591, 22.109], [5.886, 1.666, 19.925], [4.867, 2.287, 18.07], [10.045, 5.087, 23.689], [2.724, 4.596, 15.619], [8.897, 10.34, 24.119], [6.019, 5.04, 19.996], [10.226, 5.825, 17.863], [8.565, 5.086, 22.311], [7.108, 3.328, 20.429], [7.454, 6.837, 22.597], [3.64, 10.341, 24.113], [8.899, 6.84, 24.119], [2.204, 3.342, 22.576], [4.628, 10.632, 20.205], [5.565, 8.89, 20.097], [4.49, 6.078, 14.217], [1.86, 7.692, 12.558], [7.457, 10.338, 22.593], [9.062, 8.554, 17.375], [1.574, 10.297, 20.394], [6.084, 3.336, 24.07], [6.038, 5.085, 22.111], [2.203, 6.843, 22.579], [3.32, 8.593, 22.295], [9.9, 0.774, 18.725], [8.568, 8.588, 22.306], [10.044, 8.589, 23.689], [0.679, 1.69, 19.911], [7.319, 6.622, 20.387], [6.039, 8.582, 22.11], [8.898, 3.336, 24.122], [10.046, 1.589, 23.688], [6.084, 6.834, 24.07], [3.28, 6.967, 18.827], [0.788, 5.091, 22.098], [2.57, 10.236, 17.73], [9.23, 8.779, 19.795], [4.774, 6.974, 20.155], [0.841, 3.342, 24.055], [3.344, 3.406, 18.82], [4.624, 3.393, 20.306], [4.787, 5.09, 23.691], [6.083, 10.338, 24.06], [0.547, 4.97, 19.893], [2.011, 3.362, 20.427], [3.322, 1.59, 22.293], [2.171, 1.644, 18.424], [4.787, 8.589, 23.691], [9.952, 6.604, 20.242], [4.85, 3.192, 15.311], [0.644, 8.466, 20.102], [3.318, 5.094, 22.295], [0.84, 6.84, 24.056], [5.682, 1.81, 16.325], [0.793, 1.596, 22.097], [4.788, 1.589, 23.69], [10.041, 3.348, 19.789], [7.205, 10.456, 20.428], [8.57, 1.588, 22.302], [4.648, 5.765, 16.143], [3.641, 3.341, 24.106], [3.641, 6.843, 24.11], [7.425, 5.113, 18.263], [3.04, 6.852, 16.816], [1.334, 5.753, 16.531], [10.327, 8.719, 15.884], [1.429, 2.153, 15.308], [6.204, 8.547, 13.752], [3.674, 3.942, 13.709], [2.42, 5.063, 12.704], [3.606, 2.154, 12.799], [5.586, 7.475, 16.304], [6.864, 8.542, 18.514], [4.227, 10.705, 16.549], [5.707, 9.302, 16.874], [8.336, 10.133, 18.668], [7.122, 4.441, 17.143], [5.987, 6.688, 13.1], [2.049, 5.007, 18.426], [1.23, 10.034, 16.311], [4.603, 5.144, 18.311], [-0.863, 1.741, 15.301], [6.69, 5.105, 16.171], [7.22, 3.171, 17.127], [0.287, 1.93, 15.3], [4.2, 8.854, 18.383]]}, "run_times": ["melt and quench of 2 cells with the learned potential PET-MAD, 64 runs (168 atoms): 2,251 to 5,944 s each on 4 vCPUs (AMD EPYC, Intel Xeon).", "r²SCAN relaxation, 119 runs (168 atoms): 182 to 920 s each on 16 vCPUs (AMD EPYC, Intel Xeon).", "HSE06 single point, 4 runs (168 atoms): 528 to 928 s each on 16 vCPUs (AMD EPYC, Intel Xeon)."]}